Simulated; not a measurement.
{"formula": "Sr2YRuO6", "space_group": "Fm-3m", "property": "magnetic ground state among collinear orders", "method": {"name": "r²SCAN", "program": "dft", "known_error": "On insulators without a U in our tests, it told rightly whether a magnet has a net moment or is an antiferromagnet in 124 of 135, missed measured ordered moments by 0.4 μB on average, and gave an order to 9 of 22 that really have none. Its competing phases and elements may have used any of our builds. Put on one zero, their energies agreed within 0.13 meV per atom in nine of ten, but about one magnetic run in fifty ended in another state."}, "notes": ["The moments are spins alone, and a site's is that within a sphere whose radius is about 0.4 of its atom's shortest bond. That holds only a third to three quarters of a 4d or 5d ion's spin."], "caution": "Some of these results are doubtful; see the notes after them.", "values": {"magnetic_order": "antiferromagnetic", "kind_of_order_is_decided_in_this_method": true, "net_moment_μB_per_formula_unit": 0.0, "site_moments_μB": {"Ru": [1.57, -1.57], "O": [0.09, -0.09]}, "list_of_orders": [{"order": "the ground state's order (spins opposed in 2/3 of the Ru–Ru pairs at 5.82 Å)", "energy_meV_per_magnetic_atom": -64}, {"order": "spins opposed in half of the Ru–Ru pairs at 5.82 Å", "energy_meV_per_magnetic_atom": -49}, {"order": "parallel spins", "energy_meV_per_magnetic_atom": 0}, {"order": "no moments", "energy_meV_per_magnetic_atom": 865}]}, "structure": {"cell": {"a": 8.223}, "sites": [["Sr", "8c", 0.25, 0.25, 0.25], ["Y", "4a", 0, 0, 0], ["Ru", "4b", 0.5, 0.5, 0.5], ["O", "24e", 0.265, 0, 0]], "relaxed_in": "r²SCAN", "starting_structure": "a guess, made by putting other elements into a known structure and scaling its cell"}, "ground_state": {"method": "r²SCAN", "program": "dft", "energy_above_hull_meV_per_atom": 38}, "notes_on_the_results": {"notes": ["By their coarse meshes of k-points, the list's energies can be several meV off.", "The crystal lies 38 meV per atom above another structure of this formula, one from the Materials Project in space group P2_1/c.", "Spins are opposed in 2/3 of the Ru–Ru pairs at 5.81 Å and in none at 8.22 Å. The spins form alternating (100) layers, 4.1 Å apart.", "This is the lowest state found from four collinear starts. The list's distances and energies, per Ru, are from rougher runs with fewer k-points, on the structure relaxed from parallel spins. With the two compared states relaxed and with the full k-points, this state lies 64 meV per Ru below parallel spins. In the list, the state at +865 is a metal.", "Without a U, the gap in r²SCAN of a compound with moments on an open d shell can be several times too narrow.", "The ground state leaves out spin–orbit coupling, which is strong on Ru, and can change or remove the moments, and with them the order and any gap."]}}